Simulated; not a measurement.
{"formula": "C16H8F6O6S2", "space_group": "P-1", "property": "refractive index and optical absorption", "method": {"name": "r²SCAN+rVV10 by independent particles, moved to HSE06's gap, without excitons, local fields, phonons or spin–orbit coupling", "program": "dft", "known_error": "In our tests on three crystals of molecules or rare-gas atoms the refractive index was 6 to 9% too high, partly because their relaxed cells are denser than the measured ones."}, "notes": ["Local fields, which are strong in a molecule or a molecular ion, would lower the index most along its bonds, and can halve the birefringence, though they hardly changed a carbonate's.", "The onsets rest on HSE06's gap, which is too narrow in such crystals, and leave out excitons, which lower a real edge and so take back much of that error, or reverse it. In our two tests, that gap lay 0.3 and 0.4 eV above the measured edge of absorption.", "Coordinates of k are in the reciprocal axes of the conventional cell."], "caution": "The crystal's structure or ground state is in some doubt; see the notes after the results.", "values": {"refractive_index_at_long_wavelengths": 1.81, "electronic_permittivity": 3.27, "refractive_index_at_589_nm": 1.93, "refractive_index_at_589_nm_by_polarisation": {"at 49° from b": 1.54, "nearly perpendicular to the ab plane": 1.99, "at 35° from a": 2.2}, "birefringence_at_long_wavelengths": 0.514, "birefringence_at_589_nm": 0.667, "abbe_number": null, "onset_of_direct_absorption_at_1_per_μm_eV": 2.54, "onset_above_band_gap_eV": 0.01, "onset_of_direct_absorption_at_10_per_μm_eV": 2.55, "direct_absorption_at_589_nm_per_μm": 0, "efficiency_of_an_ideal_solar_cell_0.5_μm_thick_by_direct_absorption_percent": 10.9}, "structure": {"cell": {"a": 5.689, "b": 8.522, "c": 9.671, "alpha": 68.67, "beta": 73.46, "gamma": 76.16}, "sites": [["C", "2i", 0.0215, 0.2138, 0.1802], ["C", "2i", 0.0544, 0.229, 0.0254], ["C", "2i", 0.1589, 0.2924, 0.2227], ["C", "2i", 0.2247, 0.3238, 0.9195], ["C", "2i", 0.2986, 0.7816, 0.3633], ["C", "2i", 0.3332, 0.3948, 0.1127], ["C", "2i", 0.3686, 0.4135, 0.9544], ["C", "2i", 0.4672, 0.4812, 0.1545], ["H", "2i", 0.0563, 0.8327, 0.0076], ["H", "2i", 0.1154, 0.8611, 0.7364], ["H", "2i", 0.1362, 0.2799, 0.341], ["H", "2i", 0.4424, 0.4633, 0.2742], ["O", "2i", 0.2518, 0.347, 0.763], ["O", "2i", 0.2861, 0.2396, 0.5589], ["O", "2i", 0.3501, 0.0327, 0.8109], ["S", "2i", 0.369, 0.1942, 0.6961], ["F", "2i", 0.1792, 0.8914, 0.4377], ["F", "2i", 0.2088, 0.8149, 0.2411], ["F", "2i", 0.2705, 0.6244, 0.4546]], "relaxed_in": "r²SCAN+rVV10", "starting_structure": "a measured one from the Crystallography Open Database"}, "ground_state": {"method": "r²SCAN+rVV10", "program": "dft", "energy_above_hull_meV_per_atom": 304, "magnetic_order": "none"}, "notes_on_the_results": {"notes": ["Every transition is moved up by 0.57 eV, which makes the least direct gap 2.54 eV, as in HSE06. That is also its band gap, to within 0.02 eV.", "The transition across r²SCAN+rVV10's least direct gap, at the zone-boundary point k = (0.5, 0, 0.5), is weak: its Kane energy 2|p|²/m is 0.36 eV, as a mean over polarisations. The first transition at that point whose mean Kane energy is 1 eV or more lies 1.41 eV higher. But absorption is strong just above that gap, so the transition across the least direct gap doesn't describe the edge.", "Some polarisation reaches 1 per μm at 2.54 eV, and each has done so by 4.87 eV. But they don't all reach it at once until 5.50 eV.", "Up to 10 eV, the mean ε₂, smoothed by 0.1 eV, has 7 peaks, of which the lowest in energy and the most prominent are 0.97 at 2.6 eV, 8.5 at 4.2 eV, 2.2 at 5.6 eV and 2.1 at 6.1 eV.", "The mean index rises by 0.4108 from 656 to 486 nm, for an Abbe number of 2.3, which doesn't count, since the crystal absorbs at or near those wavelengths.", "Sunlight (AM1.5G) offers 5.8 mA/cm² above the band gap of 2.53 eV, of which a film 500 nm thick on a mirror, with no reflection at its front, absorbs 5.3. With only the radiative loss of a perfect absorber with that gap, a film's efficiency would be 10.9%.", "The remaining notes are on the crystal's structure and ground state.", "In our tests on crystals of molecules, so narrow a gap in r²SCAN+rVV10 was typically 25 to 40% narrower than HSE06's, which may itself be too narrow."]}, "run_times": {"this_property": ["HSE06 single point with band energies (38 atoms, 24 k-points, bands at 4 k-points): 25 s on 16 vCPUs (AMD EPYC).", "r²SCAN+rVV10 single point with independent-particle optics (38 atoms, 45 k-points, 178 bands, k·p interpolation between the k-points): 34 s on 16 vCPUs (AMD EPYC).", "r²SCAN+rVV10 single point with independent-particle optics (38 atoms, 45 k-points, 1 k-point for the optics, 51 empty bands): 21 s on 16 vCPUs (AMD EPYC).", "Together these used 21 vCPU-minutes."]}}